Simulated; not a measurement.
{"fragment": "Al(CH3)2Cl", "formula": "AlC2H6Cl", "covered_by": "Cu*, 32 in the cell, or 21.9 a nm²", "face": "θ-CuAl₂(001)", "about": "Part of a network of reactions for the thermal atomic layer deposition of CuAl2 on itself. The slab was cut from the crystal at rev-vdW-DF2's lattice (a = 6.044, c = 4.870 Å), and is 7.1 Å thick, with its lowest 55% of atoms held and Al outermost. In rev-vdW-DF2 it had the lowest surface energy of 29 endings of 9 low-index faces that aren't polar, each in its smallest cell, at chemical potentials midway between those of the film's equilibria with its two neighbouring solids. In rev-vdW-DF2's tests of this slab with Cl, CO and an adatom, a finer k-mesh than the energies' moved an energy of adsorption by up to 0.07 eV (5.8%), a wider cell (where the site was the same) by 0.02 eV (1.8%), and more held layers by 0.10 eV (8.0%), where the percentages are of those energies' mean size. The film is taken to be this form of the crystal, though it may grow in another, or be amorphous.", "method": "Plane-wave PAW DFT in our DFT code. rev-vdW-DF2 made the structures and vibrations, from starts that learned potentials proposed, and r²SCAN+rVV10, optB88-vdW and RPBE are single points on those structures. optB88-vdW is close kin to rev-vdW-DF2, so their agreement shows little. RPBE has no dispersion, so it binds large fragments too weakly, to the slab and to each other. A star marks what is adsorbed. Energies are electronic, with no zero-point energy unless they say so. PET-MAD ran with D3 dispersion. The slab is Al64Cu24, with its lowest 48 atoms held, in a cell of 1.46 nm² by 27.5 Å, with a dipole correction. Its k-mesh is 3×3 for structures and 3×3 for energies, which are extrapolated from a Gaussian smearing of 0.2 eV. Each energy had a search for lower electronic states. rev-vdW-DF2's also tested for a magnet, and the other methods have spin only where it found one. In a bond or a structure the slab's atoms are marked (s) and the layer's (l), and z is from the slab's highest atom under the layer alone. Atoms count as bonded within 1.22 times the sum of their covalent radii plus 0.1 Å, and hollows of different stacking aren't told apart. Wavenumbers are with the slab held still, so by the reduced mass the stretch of a bond to one of its atoms is too low, by up to about half where that atom is much the lighter. The layer is held still too, so the stretch of a heavy atom's bond to one of its light atoms can be several times too low. The layer serves as the surface. Its atoms stay near their places in the lowest arrangement found in which all touch the slab, and none of the slab's moves by over about 1.8 Å. Each energy is taken against that layer alone. Whatever the equation names is added to the whole layer. Whether such a layer would form, or last at a process's temperature, isn't tested here.", "the_layer_alone_in_rev-vdW-DF2": {"copies_by_their_bonds": {"Cu to 2 Al": 9, "Cu to 4 Al and 1 Cu": 8, "Cu to 1 Al": 6, "Cu to 3 Al": 5, "Cu to 7 Al and 1 Cu": 2, "Cu to 6 Al and 1 Cu": 1, "Cu to 6 Al and 2 Cu": 1}, "contacts_of_bonding_length_between_copies": {"Cu–Cu": 73}, "it_rebuilds_the_face": "It moves atoms of the slab by up to about 1.6 Å."}, "known_errors": ["Against 9 binding energies of H, O and small molecules on Ru, Rh and Ir, derived from measurements, the mean absolute error was 0.33 eV (29% of the mean size) in rev-vdW-DF2, 0.49 (43%) in r²SCAN+rVV10, 0.33 (29%) in optB88-vdW and 0.29 (25%) in RPBE. In rev-vdW-DF2, all of them were too strong. RPBE's error is mostly that of NH₃ and two alkanes, which it binds too weakly or not at all. In rev-vdW-DF2, 7 differences between them of over 0.2 eV (0.61 on average) were 25% off, and 100% had the right sign. So rev-vdW-DF2 missed our pass mark (0.2 eV and 25%, with differences under 50% off and 85% right in sign). Trends between faces are barely tested. No measured case had a halogen, a precursor or a large ligand, or was on Mo or a compound.", "In all 26 whole reactions that were checked against tabulated enthalpies (of metal halides, carbonyls and RuO₄), all four methods put the way from the gaseous precursor to the film too far uphill, by a mean 1.6 to 1.9 eV a molecule (47% to 57% of the mean size). Their spread doesn't show this error, and how it's shared among the steps is unknown.", "That check is of clean faces. Among spectators only two values were checked, water's binding among O on Ru and CO's barrier to burning among O on Rh (with 0.44 of a layer, against the measured 0.5), and the mean absolute error was 0.18 eV (20% of the mean size) in rev-vdW-DF2, 0.33 (37%) in r²SCAN+rVV10, 0.18 (21%) in optB88-vdW and 0.27 (30%) in RPBE. These are too few for a pass.", "A lower arrangement may exist. A fragment that is no step's reactant has seldom had such a start.", "Of 161 random states and tops on covered faces, a search twice as long from another seed found one lower by over 0.1 eV for 29 (18%), by 1.12 eV at most, and only a higher one for 25. It found one for 1 of the 2 that had none.", "In 14 random cases with no spin in the narrower cells, VASP's r²SCAN+rVV10 gave the saddles' heights over their two ends within 0.008 eV of this program's on average (1.0% of their mean size), and 0.04 eV at worst."], "search": "The learned potential PET-MAD relaxed 112 starts, and then 64 changes to the lowest. The starts brought the free molecule down onto the layer, and as that could bond its centre to the surface, 48 more were docked. Another learned potential relaxed the lowest again, with more starts. DFT relaxed 5 of the proposed structures.", "reaction": "Al(CH3)2Cl(g) → Al(CH3)2Cl*", "its_energy_eV": {"covered": {"rev-vdW-DF2": -1.72, "r²SCAN+rVV10": -2.43, "optB88-vdW": -1.65, "RPBE": -0.5, "range": "1.93 eV, 123% of their mean size (0.78 eV without RPBE)", "signs": "agree"}, "clean": {"rev-vdW-DF2": -1.33, "r²SCAN+rVV10": -1.44, "optB88-vdW": -1.39, "RPBE": -0.57}}, "rise_from_the_clean_face_eV": {"rev-vdW-DF2": -0.39, "r²SCAN+rVV10": -0.99, "optB88-vdW": -0.26, "RPBE": 0.07, "range": "1.06 eV, 248% of their mean size (0.73 eV without RPBE)", "signs": "differ, but only by RPBE's"}, "in_rev-vdW-DF2": {"bonded": "Al to 4 Cu; C to 1 Cu (×2); Cl to 1 Cu", "bonded_on_the_clean_face": "Al to 2 Al; Cl to 1 Al", "bonds_to_the_slab_Å": {"Al1–Cu(l)": [2.42, 2.51, 2.58, 2.85], "C2–Cu(l)": [2.28], "C6–Cu(l)": [2.15], "Cl10–Cu(l)": [2.33]}, "own_bonds_Å": {"Al1–C2": 2.03, "Al1–C6": 2.08, "Al1–Cl10": 2.25}, "bader_charge_e": 0.12, "bader_charges_e": {"Al1": 2.11, "C2": -0.71, "C6": -0.69, "Cl10": -0.74}, "work_function_eV": {"the_layer_alone": 4.7, "with_it": 4.51}, "wavenumbers_cm-1": "50 69 95 107 158 176 179 182 191 241 293 376 469 523 542 614 643 675 1191 1207 1355 1368 1393 1394 2819 2859 2937 2950 3015 3017", "structure_Å": "Al1 0.00 0.00 3.87; C2 1.84 0.56 4.52; H3 1.58 0.93 5.52; H4 2.54 1.34 4.13; H5 2.44 -0.36 4.61; C6 -1.36 1.19 4.90; H7 -1.52 0.47 5.72; H8 -2.37 1.61 4.72; H9 -0.75 2.04 5.27; Cl10 -0.29 -2.06 4.73; Cu(l) -0.96 -2.32 2.52; Cu(l) 1.56 1.29 2.38; Cu(l) -0.19 -0.21 1.31; Cu(l) -1.82 1.19 2.80"}, "doubts": ["Some of these results are doubtful; see the notes after them."], "notes_on_the_results": {"doubts": ["Al(CH3)2Cl* moves distant atoms of the slab or the layer by up to 1.17 Å, so its energy may include a change of the face itself.", "In rev-vdW-DF2 2 of 5 starts of Al(CH3)2Cl* didn't stay as they were. The lowest of those moved an atom of the surface by 1.8 Å, 0.01 eV above the given state.", "On PET-MAD 15 of 112 starts of Al(CH3)2Cl* broke up, so it may split as it lands. Its state is only the lowest that stayed whole.", "The layer itself may not last. In rev-vdW-DF2 a structure of it in which one of the slab's atoms left its site lay 0.98 eV lower, and was set aside."]}, "run_times": ["a search for a fragment's layers with the learned potential PET-MAD (123 atoms): 3,510 s on 16 vCPUs (AMD EPYC).", "anneals by molecular dynamics, and relaxations with a learned potential, and not DFT (120 atoms): 101 s on one shared H100.", "relaxations with a learned potential, and not DFT, 2 runs (120 to 130 atoms): 2 to 59 s each on one shared H100.", "rev-vdW-DF2 relaxation of a slab in our DFT code, 9 runs (120 to 130 atoms): 137 to 1,303 s each on 32 vCPUs (AMD EPYC, Intel Xeon).", "rev-vdW-DF2 single point on a slab in our DFT code, with a search for lower electronic states, 6 runs (120 to 130 atoms): 61 to 644 s each on 16 vCPUs (AMD EPYC, Intel Xeon).", "a search for a fragment's poses with the learned potential PET-MAD (130 atoms): 1,983 s on 16 vCPUs (AMD EPYC).", "r²SCAN+rVV10 single point on a slab in our DFT code, with a search for lower electronic states, 3 runs (120 to 130 atoms): 253 to 874 s each on 16 vCPUs (AMD EPYC, Intel Xeon).", "optB88-vdW single point on a slab in our DFT code, with a search for lower electronic states, 3 runs (120 to 130 atoms): 73 to 250 s each on 16 vCPUs (AMD EPYC, Intel Xeon).", "RPBE single point on a slab in our DFT code, with a search for lower electronic states, 3 runs (120 to 130 atoms): 61 to 171 s each on 16 vCPUs (AMD EPYC, Intel Xeon).", "rev-vdW-DF2 force constants of an adsorbate by finite differences in our DFT code, 2 runs (130 atoms): 1,467 to 1,573 s each on 16 vCPUs (AMD EPYC, Intel Xeon).", "rev-vdW-DF2 relaxation of a slab in our DFT code (120 atoms): 479 s on 16 vCPUs (Intel Xeon)."]}